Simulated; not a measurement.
{"formula": "CoRh2O4", "space_group": "Fd-3m", "property": "orbital make-up of the electronic states", "method": {"name": "r²SCAN+U (U = 2.3 eV on Co), with Löwdin's projections of the states", "program": "our DFT code", "known_error": "In our tests on eleven compounds of Cr to Ni, VASP's U, which acts on other orbitals than our DFT code's, gave the d states 1 to 9 points more of the valence edge, in one made the lowest empty state another band's, and moved the d states' centre up by up to 0.4 eV and the anion's p down by up to 0.6 in the five where those were compared, while another choice of orbitals often changes a share by 10 to 60% of itself."}, "notes": ["Our DFT code projects the states on free atoms' orbitals, made orthogonal by Löwdin's method, and our own script averages over energy, so counts and shares are approximate.", "A shell's centre is the mean energy of the middle 80% of its filled states, over all its element's atoms, and its marks are the means around their 10% and 90% points. Its count includes its share of the bonds, so a formally empty shell has one too.", "What a shell has below the lowest energy that is counted, as in the 2s bands of N, O and F, is left out, so its count can be short.", "Energies are from the valence-band top, and states are counted down to −12 eV. A shell may have gaps between its marks, so its centre is a mean and needn't be a level. Weight in a distant band can pull a mark far out, and the centre too.", "The U lowers the filled states of the shell that it acts on and raises the empty ones, so these figures depend on its size.", "The shares of the highest filled and the lowest empty state are means over any states that are degenerate with them. Those within 0.3 eV can differ, since a flatter band nearby can outweigh that state.", "The rest of the states lies in shells that aren't named, such as most elements' outer s, or in no orbital, as between the atoms. Most metals' empty p shells aren't projected on, so their neighbours' counts and shares take in part of that weight.", "The remaining notes are on the crystal's structure and ground state.", "In our tests on oxides, the gap in r²SCAN with a U missed measured ones by 0.5 eV on average, and was about as often too wide as too narrow.", "r²SCAN+U can choose the wrong magnetic order, or give one to a crystal that really has none."], "caution": "The crystal's structure or ground state is in some doubt; see the notes after the results.", "values": {"filled_shells": {"Co 3d": {"electrons_per_atom": 7.2, "centre_eV": -3.63, "lower_mark_eV": -6.5, "upper_mark_eV": -1.6}, "Rh 4d": {"electrons_per_atom": 7.3, "centre_eV": -2.24, "lower_mark_eV": -6.4, "upper_mark_eV": -0.2}, "O 2p": {"electrons_per_atom": 5.0, "centre_eV": -4.85, "lower_mark_eV": -6.8, "upper_mark_eV": -1.5}}, "shares_within_0.3_eV_of_the_valence_band_top_percent": {"Rh 4d": 72, "O 2p": 24, "Co 3d": 2, "the rest": 2}, "shares_within_0.3_eV_of_the_conduction_band_bottom_percent": {"Rh 4d": 50, "Co 3d": 15, "O 2p": 14, "the rest": 22}, "shares_of_the_highest_filled_state_percent": {"Rh 4d": 64, "O 2p": 33, "Co 3d": 2, "the rest": 1}, "shares_of_the_lowest_empty_state_percent": {"Rh 4d": 53, "Co 3d": 12, "O 2p": 11, "the rest": 25}}, "structure": {"origin_choice": 2, "cell": {"a": 8.528}, "sites": [["Co", "8a", 0.125, 0.125, 0.125], ["Rh", "16d", 0.5, 0.5, 0.5], ["O", "32e", 0.26, 0.26, 0.26]], "relaxed_in": "r²SCAN+U (U = 2.3 eV on Co)", "starting_structure": "a calculated one from the Materials Project"}, "ground_state": {"method": "r²SCAN+U", "program": "our DFT code", "energy_above_hull_meV_per_atom": 0, "magnetic_order": "antiferromagnetic"}, "notes_on_the_results": {"notes": ["The remaining notes are on the crystal's structure and ground state.", "The electrons with a U may settle in several states, and this is the lowest that a search found in this cell."]}, "run_times": {"this_property": ["Our DFT code, r²SCAN+U single point with density of states (14 atoms, 5×5×5 k-mesh, 11×11×11 k-mesh for the density of states, spin-polarised): 23 s on 16 vCPUs (AMD EPYC)."]}}